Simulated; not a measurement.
{"formula": "ZrP2S6", "space_group": "Fdd2", "property": "dielectric response", "method": {"name": "r²SCAN perturbation theory for the field, and r²SCAN+rVV10 finite displacements for the vibrations, at 0 K", "program": "dft", "known_error": "In our tests against measurements, in r²SCAN, electronic permittivities under 5, in transition metals' compounds, were typically 10% off (4 crystals), and static ones under 20 were 4% off (85, mostly measured at room temperature)."}, "notes": ["The indices and the reflectance, at normal incidence, hold well below the gap and above the vibrations, and the polarisability is by Clausius and Mossotti's relation. A single permittivity is a mean over directions, and the single index and the reflectance follow from the mean electronic permittivity. The principal indices are listed lowest first, and the birefringence is their spread.", "Tensors have x along a and y in the plane of a and b, and a Born tensor is that of the atom at its site's listed position, with a row for each direction of the field. An element's sites are numbered in the structure's order.", "The listed frequencies are harmonic, at Γ and transverse, with each degenerate set given once. Stability away from Γ wasn't calculated.", "The static permittivity is for a cell that keeps its shape, so it leaves out any part from a piezoelectric strain.", "The remaining notes are on the crystal's structure and ground state.", "The gap in r²SCAN+rVV10 is typically 20 to 30% too narrow, by our tests."], "caution": "Some of these results are doubtful; see the notes after them.", "values": {"static_permittivity": 8.03, "electronic_permittivity": 4.95, "ionic_permittivity": 3.07, "refractive_index": 2.23, "principal_refractive_indices": [2.017, 2.202, 2.436], "birefringence": 0.419, "reflectance_below_the_gap": 0.144, "electronic_polarisability_Å3_per_formula_unit": 32.3, "static_permittivity_tensor": [[5.68, 0, 0], [0, 7.74, 0], [0, 0, 10.7]], "electronic_permittivity_tensor": [[4.07, 0, 0], [0, 4.85, 0], [0, 0, 5.93]], "born_charges_e": [{"site": "Zr", "mean": 4.32, "tensor": [[3.14, -1.22, 0], [-0.86, 4.24, 0], [0, 0, 5.59]]}, {"site": "P", "mean": 2.23, "tensor": [[1.11, 0.55, 0.95], [0.32, 2.1, 1.25], [-0.71, 1.26, 3.49]]}, {"site": "S1", "mean": -1.37, "tensor": [[-0.83, 0.49, -0.77], [0.46, -1.78, 0.59], [-0.61, 0.63, -1.51]]}, {"site": "S2", "mean": -1.39, "tensor": [[-0.9, -0.53, -0.68], [-0.36, -1.76, -0.8], [-0.45, -0.87, -1.49]]}, {"site": "S3", "mean": -1.63, "tensor": [[-0.95, 0.19, 0.35], [0.34, -0.67, -0.43], [0.39, -0.52, -3.28]]}], "infrared_active_frequencies_cm-1": [27, 47, 67, 72, 79, 85, 87, 123, 129, 132, 149, 156, 157, 185, 210, 213, 213, 233, 236, 253, 266, 278, 284, 291, 293, 315, 316, 328, 389, 447, 448, 553, 570, 570, 580, 594, 600, 600], "permittivity_that_each_adds": [0.03, 0.0, 0.01, 0.02, 0.11, 0.0, 0.02, 0.03, 0.21, 0.0, 0.01, 0.02, 0.27, 0.16, 0.0, 0.0, 0.0, 0.07, 0.08, 0.44, 0.02, 0.15, 0.41, 0.38, 0.19, 0.0, 0.03, 0.0, 0.05, 0.02, 0.02, 0.08, 0.05, 0.01, 0.13, 0.03, 0.01, 0.02], "other_optical_frequencies_cm-1": [84, 123, 128, 150, 188, 197, 277, 296, 332, 392, 562, 595, 619], "highest_polar_longitudinal_frequency_cm-1": 618}, "structure": {"cell": {"a": 7.651, "b": 11.427, "c": 21.806}, "sites": [["Zr", "8a", 0, 0, 0], ["P", "16b", 0.1116, 0.062, 0.1613], ["S", "16b", 0.0148, 0.2229, 0.9844], ["S", "16b", 0.006, 0.224, 0.1696], ["S", "16b", 0.0116, 0.2762, 0.3316]], "relaxed_in": "r²SCAN+rVV10", "starting_structure": "a guess, made by putting other elements into another crystal's structure, and relaxing or resizing it with learned potentials"}, "ground_state": {"method": "r²SCAN+rVV10", "program": "dft", "energy_above_hull_meV_per_atom": 16, "magnetic_order": "none"}, "notes_on_the_results": {"notes": ["Of the 3.07 that the ions add to the mean permittivity, 0.44 comes from the vibration at 253 cm⁻¹ (kinetic energy 91% S), 0.41 from that at 284 cm⁻¹ (83% S and 13% Zr) and 0.38 from that at 291 cm⁻¹ (70% S and 27% P). The lowest vibration that adds 0.1 or more is at 79 cm⁻¹ (55% S, 30% Zr and 15% P), and adds 0.11. The polar vibrations' mean frequency, weighted by what each adds and taken over inverse squares, is 198 cm⁻¹. That leaves out those under 79 cm⁻¹, which together add only 0.06.", "The lowest optical vibration's kinetic energy is 68% S, 16% Zr and 16% P, and the highest one's 62% P and 38% S.", "The stiffness against its softest strain is too small, or too uncertain, to tell whether the structure is mechanically stable.", "The remaining notes are on the crystal's structure and ground state.", "The crystal lies 16 meV per atom above another structure of this formula, one from the Materials Project in space group P4_2/m."]}, "run_times": {"this_property": ["r²SCAN+rVV10 finite-difference Γ-point phonons with their ground state (18 atoms, 32 k-points): 78 s on 16 vCPUs (AMD EPYC).", "r²SCAN DFPT permittivity and Born charges with their ground state (18 atoms, 32 k-points, further k-points of its own for the field's response): 24 s on 16 vCPUs (AMD EPYC).", "Together these used 27 vCPU-minutes."]}}